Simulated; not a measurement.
{"formula": "LaAuSi", "space_group": "Immm", "property": "Bader charges", "method": {"name": "r²SCAN, with Bader's analysis of the density", "program": "our DFT code", "known_error": "In our tests on over 100 crystals, our DFT code's and VASP's mean charges of an element differed by 0.01 e in the median, and by about 0.3 e at most, in perchlorates, where our DFT code's match a calculation with all the electrons."}, "notes": ["A Bader charge is not an oxidation state: in a salt it's usually smaller, and in an alloy it also counts how the atoms share the space.", "Our own script averages the atoms' charges, and gives any maximum of the density on a bond between two like atoms of a non-metal or metalloid to those atoms.", "Electrons between the atoms, as in an electride, count as an atom's unless the density has a maximum there.", "The values leave out spin–orbit coupling."], "caution": "The crystal's structure or ground state is in some doubt; see the notes after the results.", "structure": {"cell": {"a": 4.346, "b": 7.654, "c": 8.42}, "sites": [["La", "4i", 0, 0, 0.2623], ["Au", "4g", 0, 0.3154, 0], ["Si", "4h", 0, 0.3447, 0.5]], "relaxed_in": "r²SCAN", "starting_structure": "a calculated one from the Alexandria database"}, "values": {"mean_charges_e": {"La": 1.64, "Au": -1.22, "Si": -0.42}, "mean_basin_volumes_Å3": {"La": 22.0, "Au": 26.6, "Si": 21.4}}, "ground_state": {"method": "r²SCAN", "program": "our DFT code", "energy_above_hull_meV_per_atom": 14, "magnetic_order": "none"}, "notes_on_the_results": {"notes": ["The remaining notes are on the crystal's structure and ground state.", "The crystal lies 14 meV per atom above another structure of this formula, one built by analogy with a form of YAuSi, in space group P6_3/mmc."]}, "run_times": {"this_property": ["Our DFT code, r²SCAN single point with Bader charges (6 atoms, 720 k-points): 42 s on 4 vCPUs (Intel Xeon)."]}}